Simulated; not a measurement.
{"formula": "TiCoNiGe", "space_group": "F-43m", "property": "Bader charges", "method": {"name": "r²SCAN, with Bader's analysis of the density", "program": "our DFT code", "known_error": "In our tests on over 100 crystals, our DFT code's and VASP's mean charges of an element differed by 0.01 e in the median, and by about 0.3 e at most, in perchlorates, where our DFT code's match a calculation with all the electrons."}, "notes": ["A Bader charge is not an oxidation state: in a salt it's usually smaller, and in an alloy it also counts how the atoms share the space.", "Our own script averages the atoms' charges, and gives any maximum of the density on a bond between two like atoms of a non-metal or metalloid to those atoms.", "Electrons between the atoms, as in an electride, count as an atom's unless the density has a maximum there.", "The remaining notes are on the crystal's structure and ground state.", "r²SCAN puts the magnetic metals Cr, Fe and Co too low in energy beside many of their compounds, so one that has been made can seem unstable, most of all where that element is among its competing phases.", "r²SCAN can give a metal moments that are too large, or that the real one lacks, and can choose the wrong order."], "caution": "The crystal's structure or ground state is in some doubt; see the notes after the results.", "structure": {"cell": {"a": 5.832}, "sites": [["Ti", "4a", 0, 0, 0], ["Co", "4c", 0.25, 0.25, 0.25], ["Ni", "4d", 0.75, 0.75, 0.75], ["Ge", "4b", 0.5, 0.5, 0.5]], "relaxed_in": "r²SCAN", "starting_structure": "a calculated one from the Open Quantum Materials Database"}, "values": {"mean_charges_e": {"Ti": 1.36, "Co": -0.45, "Ni": -0.53, "Ge": -0.37}, "mean_basin_volumes_Å3": {"Ti": 9.3, "Co": 12.7, "Ni": 12.6, "Ge": 15.0}}, "ground_state": {"method": "r²SCAN", "program": "our DFT code", "energy_above_hull_meV_per_atom": 119, "magnetic_order": "antiferromagnetic"}, "notes_on_the_results": {"notes": ["The remaining notes are on the crystal's structure and ground state.", "In its magnetic order, a distortion strains the crystal by up to 0.6% and shifts atoms by up to 0.03 Å, which is averaged out in the structure that is given."]}, "run_times": {"this_property": ["Our DFT code, r²SCAN single point with Bader charges (8 atoms, 864 k-points, spin-polarised): 73 s on 4 vCPUs (AMD EPYC)."]}}